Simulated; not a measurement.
{"formula": "CsPaGeO5", "space_group": "C2/c", "property": "refractive index and optical absorption", "method": {"name": "r²SCAN with spin–orbit coupling, by independent particles, with the shift that would give HSE06's gap without the coupling, and without excitons, local fields or phonons", "program": "dft", "known_error": "In our tests it missed 15 measured gaps of compounds of Tl, Pb or Bi by 0.4 eV on average, mostly too low, and eight refractive indices were 4% too high."}, "notes": ["Each transition is smeared by 0.1 eV, which limits how well an onset is placed.", "r²SCAN misplaces the f levels of Pa, so the transitions from or to them are unreliable.", "The remaining notes are on the crystal's structure and ground state.", "Few compounds of Pa have been made, so a missing competing phase is likelier than usual.", "Where empty 5f levels set the gap, that in r²SCAN can be far narrower than a hybrid functional's, and we haven't tested it against measurement.", "With spin–orbit coupling a gap in r²SCAN is usually too narrow, so it needn't be nearer the real one than the gap without."], "values": {"refractive_index_at_long_wavelengths": 1.82, "electronic_permittivity": 3.32, "refractive_index_at_589_nm": 1.85, "refractive_index_at_589_nm_by_polarisation": {"at 13° from a": 1.82, "along b": 1.86, "at 13° from c": 1.87}, "birefringence_at_long_wavelengths": 0.048, "birefringence_at_589_nm": 0.05, "abbe_number": 40, "onset_of_direct_absorption_at_1_per_μm_eV": 5.07, "onset_above_band_gap_eV": 0.33, "onset_of_direct_absorption_at_10_per_μm_eV": 5.7, "direct_absorption_at_589_nm_per_μm": 0, "efficiency_of_an_ideal_solar_cell_0.5_μm_thick_by_direct_absorption_percent": 0.0}, "structure": {"cell": {"a": 7.624, "b": 10.109, "c": 8.166, "beta": 116.22}, "sites": [["Cs", "4e", 0, 0.3353, 0.25], ["Pa", "4a", 0, 0, 0], ["Ge", "4e", 0, 0.693, 0.25], ["O", "4e", 0, 0.0528, 0.25], ["O", "8f", 0.0714, 0.2017, 0.6161], ["O", "8f", 0.1989, 0.4113, 0.883]], "relaxed_in": "r²SCAN", "starting_structure": "a calculated one from the Alexandria database"}, "ground_state": {"method": "r²SCAN", "program": "dft", "energy_above_hull_meV_per_atom": 37, "magnetic_order": "none"}, "notes_on_the_results": {"notes": ["Every transition is moved up by 1.59 eV, which without the coupling would make the least direct gap 5.04 eV, as in HSE06. The coupling narrows r²SCAN's least direct gap by 0.30 eV, to 3.15 eV, which the shift makes 4.74 eV. It narrows r²SCAN's band gap by 0.28 eV, and the same change turns the 5.02 eV in HSE06 into 4.74 eV.", "Direct absorption that is under 1 per μm, but can still matter in a thick piece, begins at the least direct gap of 4.74 eV.", "Some polarisation reaches 1 per μm at 5.01 eV, and at 5.11 eV all of them do, a spread of 0.10 eV. The first polarisation lies at 5° from c and the last along b, 90° apart.", "Up to 12 eV, the mean ε₂, smoothed by 0.1 eV, has a peak of 3.9 at 9.4 eV.", "Without the coupling, by the same functional and shift, absorption would reach 1 per μm at 5.36 eV, which is 0.34 eV above its band gap of 5.02 eV; the index at 589 nm would be 1.86; the Abbe number would be 39.8; a film's efficiency would be 0.0%."]}, "run_times": {"this_property": ["r²SCAN single point (16 atoms, 36 k-points): 10 s on 4 vCPUs (Intel Xeon).", "HSE06 single point with band energies (16 atoms, 3×3×3 k-mesh, bands at 6 k-points): 2.2 min on 16 vCPUs (Intel Xeon).", "r²SCAN+SOC single point with band energies (16 atoms, 36 k-points, with a search for the band edges over many further k-points): 17 s on 16 vCPUs (Intel Xeon).", "r²SCAN+SOC single point with independent-particle optics (16 atoms, 45 k-points, 1,215-point k-mesh for the optics, 162 empty bands): 39 min on 32 vCPUs (Intel Xeon).", "r²SCAN single point with independent-particle optics (16 atoms, 45 k-points, 1,215-point k-mesh for the optics, 147 bands): 89 s on 16 vCPUs (Intel Xeon).", "r²SCAN single point with independent-particle optics (16 atoms, 63 k-points, 147 bands, k·p interpolation between the k-points): 97 s on 4 vCPUs (Intel Xeon).", "Together these used 22 vCPU-hours."]}}